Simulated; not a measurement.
{"formula": "RbAg2CuBr4", "space_group": "Pmn2_1", "property": "Bader charges", "method": {"name": "r²SCAN+rVV10, with Bader's analysis of the density", "program": "our DFT code", "known_error": "In our tests on over 100 crystals, our DFT code's and VASP's mean charges of an element differed by 0.01 e in the median, and by about 0.3 e at most, in perchlorates, where our DFT code's match a calculation with all the electrons."}, "notes": ["A Bader charge is not an oxidation state: in a salt it's usually smaller, and in an alloy it also counts how the atoms share the space.", "Our own script averages the atoms' charges, and gives any maximum of the density on a bond between two like atoms of a non-metal or metalloid to those atoms.", "The remaining notes are on the crystal's structure and ground state.", "r²SCAN binds monovalent Cu in halides too weakly against divalent Cu and the metal, by 0.3 to 0.5 eV for each Cu atom in our tests against measurement. So it makes the real CuCl, CuBr and CuI unstable, and halides with less Cu too stable.", "r²SCAN+rVV10 puts Cu's and Ag's filled d levels too high, so such a compound's gap is typically 1 to 2 eV too narrow, and can close."], "caution": "The crystal's structure or ground state is in some doubt; see the notes after the results.", "structure": {"cell": {"a": 10.226, "b": 6.455, "c": 6.787}, "sites": [["Rb", "2a", 0, 0.1545, 0], ["Ag", "4b", 0.2488, 0.3884, 0.4563], ["Cu", "2a", 0, 0.8537, 0.5012], ["Br", "2a", 0, 0.2317, 0.4799], ["Br", "2a", 0, 0.6823, 0.8173], ["Br", "4b", 0.1996, 0.7721, 0.3215]], "relaxed_in": "r²SCAN+rVV10", "starting_structure": "a calculated one from the Alexandria database"}, "values": {"mean_charges_e": {"Rb": 0.84, "Ag": 0.47, "Cu": 0.53, "Br": -0.58}, "mean_basin_volumes_Å3": {"Rb": 27.4, "Ag": 24.0, "Cu": 15.3, "Br": 33.3}}, "ground_state": {"method": "r²SCAN+rVV10", "program": "our DFT code", "energy_above_hull_meV_per_atom": 61, "magnetic_order": "none"}, "notes_on_the_results": {"notes": ["The remaining notes are on the crystal's structure and ground state.", "The crystal's relaxation moved far from the starting structure."]}, "run_times": {"this_property": ["Our DFT code, r²SCAN+rVV10 single point with Bader charges (16 atoms, 90 k-points): 13 s on 16 vCPUs (AMD EPYC)."]}}